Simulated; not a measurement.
{"formula": "Mg2Al4Si5O18", "space_group": "P1", "property": "orbital make-up of the electronic states", "method": {"name": "r²SCAN, with Löwdin's projections of the states", "program": "our DFT code", "known_error": "In our tests on 61 crystals, our DFT code and VASP agreed within 0.05 eV on a centre and 1 point on a share nine times in ten, but another choice of orbitals often changes a share by 10 to 60% of itself, and typically moves a centre by 0.1 eV, or by 0.3 for an early metal's d and 0.7 for a metal's p."}, "notes": ["Our DFT code projects the states on free atoms' orbitals, made orthogonal by Löwdin's method, and our own script averages over energy, so counts and shares are approximate.", "A shell's centre is the mean energy of the middle 80% of its filled states, over all its element's atoms, and its marks are the means around their 10% and 90% points. Its count includes its share of the bonds, so a formally empty shell has one too.", "What a shell has below the lowest energy that is counted, as in the 2s bands of N, O and F, is left out, so its count can be short.", "Energies are from the valence-band top, and states are counted down to −12 eV. A shell may have gaps between its marks, so its centre is a mean and needn't be a level. Weight in a distant band can pull a mark far out, and the centre too.", "The shares of the highest filled and the lowest empty state are means over any states that are degenerate with them. Those within 0.3 eV can differ, since a flatter band nearby can outweigh that state.", "The remaining notes are on the crystal's structure and ground state.", "The gap in r²SCAN is typically 20 to 30% too narrow, by our tests."], "caution": "Some of these results are doubtful; see the notes after them.", "values": {"filled_shells": {"Al 3p": {"electrons_per_atom": 0.7, "centre_eV": -3.69, "lower_mark_eV": -6.0, "upper_mark_eV": -1.5}, "Si 3p": {"electrons_per_atom": 0.9, "centre_eV": -4.89, "lower_mark_eV": -7.2, "upper_mark_eV": -2.3}, "O 2p": {"electrons_per_atom": 5.2, "centre_eV": -3.0, "lower_mark_eV": -6.4, "upper_mark_eV": -0.9}}, "shares_within_0.3_eV_of_the_valence_band_top_percent": {"O 2p": 97, "Al 3p": 1, "the rest": 2}, "shares_within_0.3_eV_of_the_conduction_band_bottom_percent": {"Al 3p": 4, "Si 3p": 3, "O 2p": 2, "the rest": 91}, "shares_of_the_highest_filled_state_percent": {"O 2p": 98, "Al 3p": 1, "the rest": 1}, "shares_of_the_lowest_empty_state_percent": {"Al 3p": 1, "Si 3p": 1, "the rest": 97}}, "structure": {"cell": {"a": 9.38, "b": 9.708, "c": 9.777, "alpha": 60.63, "beta": 89.94, "gamma": 89.95}, "sites": [["Mg", "1a", 0, 0, 0], ["Mg", "1a", 0.0002, 0.3357, 0.3388], ["Mg", "1a", 0.5022, 0.0008, 0.9989], ["Mg", "1a", 0.5029, 0.3334, 0.3428], ["Al", "1a", 0.0004, 0.1669, 0.1687], ["Al", "1a", 0.251, 0.4118, 0.5607], ["Al", "1a", 0.5017, 0.1668, 0.1694], ["Al", "1a", 0.5009, 0.1708, 0.6641], ["Al", "1a", 0.502, 0.6676, 0.17], ["Al", "1a", 0.7507, 0.0311, 0.5618], ["Al", "1a", 0.7501, 0.5553, 0.4062], ["Al", "1a", 0.9988, 0.6671, 0.1715], ["Si", "1a", -0.0001, 0.1702, 0.6653], ["Si", "1a", 0.2489, 0.5667, 0.0362], ["Si", "1a", 0.2494, 0.784, 0.2847], ["Si", "1a", 0.2507, 0.0452, 0.3986], ["Si", "1a", 0.2514, 0.2964, 0.9356], ["Si", "1a", 0.25, 0.936, 0.7678], ["Si", "1a", 0.7505, 0.2921, 0.7792], ["Si", "1a", 0.751, 0.7699, 0.9358], ["Si", "1a", 0.7523, 0.3966, 0.0483], ["Si", "1a", 0.753, 0.9371, 0.2823], ["O", "1a", 0.0957, 0.3163, 0.5451], ["O", "1a", 0.1037, 0.022, 0.7906], ["O", "1a", 0.1091, 0.1539, 0.3224], ["O", "1a", 0.1104, 0.1849, 0.0151], ["O", "1a", 0.1102, 0.8156, 0.1714], ["O", "1a", 0.1107, 0.5348, 0.147], ["O", "1a", 0.2408, 0.7489, 0.8893], ["O", "1a", 0.2432, 0.6081, 0.4241], ["O", "1a", 0.2481, 0.439, 0.9769], ["O", "1a", 0.2483, 0.9085, 0.3504], ["O", "1a", 0.2498, 0.9716, 0.5878], ["O", "1a", 0.2538, 0.3673, 0.7528], ["O", "1a", 0.3884, 0.014, 0.803], ["O", "1a", 0.3914, 0.1849, 0.0169], ["O", "1a", 0.3917, 0.5406, 0.1377], ["O", "1a", 0.3917, 0.8132, 0.1767], ["O", "1a", 0.3922, 0.1521, 0.3222], ["O", "1a", 0.3908, 0.3163, 0.5284], ["O", "1a", 0.6, 0.5248, 0.3205], ["O", "1a", 0.6071, 0.1545, 0.5291], ["O", "1a", 0.6087, 0.322, 0.1518], ["O", "1a", 0.6096, 0.0179, 0.1746], ["O", "1a", 0.6099, 0.8033, 0.0143], ["O", "1a", 0.6122, 0.1776, 0.8103], ["O", "1a", 0.7505, 0.4359, 0.6076], ["O", "1a", 0.7505, 0.8789, 0.752], ["O", "1a", 0.7526, 0.5843, 0.9802], ["O", "1a", 0.7543, 0.7541, 0.3438], ["O", "1a", 0.7589, 0.3458, 0.912], ["O", "1a", 0.7618, 0.9841, 0.416], ["O", "1a", 0.8914, 0.0219, 0.1662], ["O", "1a", 0.8932, 0.3202, 0.1572], ["O", "1a", 0.8933, 0.8037, 0.0131], ["O", "1a", 0.8986, 0.1831, 0.7983], ["O", "1a", 0.9005, 0.5224, 0.3214], ["O", "1a", 0.9061, 0.1434, 0.5438]], "relaxed_in": "r²SCAN", "starting_structure": "a calculated one from the Alexandria database"}, "ground_state": {"method": "r²SCAN", "program": "our DFT code", "energy_above_hull_meV_per_atom": 23, "magnetic_order": "none"}, "notes_on_the_results": {"notes": ["The rest of the states lies in shells that aren't named, such as most elements' outer s, or in no orbital, as between the atoms. At the conduction-band bottom it is so large that the named shells are a poor description. Most metals' empty p shells aren't projected on, so their neighbours' counts and shares take in part of that weight.", "The remaining notes are on the crystal's structure and ground state.", "Another structure of this formula, one from the Materials Project in space group Cccm, lies 23 meV per atom below the crystal."]}, "run_times": {"this_property": ["Our DFT code, r²SCAN single point with density of states (58 atoms, 3×3×3 k-mesh, 294-point k-mesh for the density of states): 14 min on 16 vCPUs (Intel Xeon)."]}}